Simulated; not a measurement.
{"formula": "AlN", "space_group": "P4_2/mnm", "property": "point defect", "of": {"defect": "Al vacancy"}, "method": {"name": "HSE06 supercell at one k-point, with the atoms held where r²SCAN left them after a search in PBEsol, and corrected for its size", "program": "VASP 6.6.1, with our DFT code for the band gap and the permittivities, and pydefect 0.10.1 for the correction", "known_error": "This sort of defect wasn't checked systematically, but donors' levels deeper than 0.1 eV were 0.3 eV from measured ones on average, and anion vacancies' 0.5 eV; it binds localised holes less deeply than our study in r²SCAN, by up to 2 eV in the widest gaps."}, "notes": ["Charges from +3 to −3 were calculated, in a supercell of 64 atoms whose images lie 9.7 Å apart. There, at one mean-value k-point, away from Γ, VASP relaxed 39 defect structures with PBEsol, and then, with r²SCAN, the best at each charge that the defect held. A relaxation stops, often at its first step in the second functional, once it is predicted to gain under 4 meV more in the first or 8 meV in the second, and that gain is counted. One that runs out of steps may have up to 50 meV left. The size correction (after Kumagai and Oba) uses a static permittivity of 6.9 to 8.3 by axis.", "The remaining notes are on the crystal's structure and ground state.", "The gap in r²SCAN is typically 20 to 30% too narrow, by our tests."], "caution": "Some of these results are doubtful; see the notes after them.", "values": {"host_band_gap_eV": 5.2, "stable_charges": null, "transition_levels": [{"charges": "+2/-2", "above_valence_band_eV": null, "below_conduction_band_eV": null}, {"charges": "-2/-3", "above_valence_band_eV": 3.08, "below_conduction_band_eV": 2.12}]}, "structure": {"cell": {"a": 5.286, "c": 3.1}, "sites": [["Al", "4f", 0.1768, 0.1768, 0], ["N", "4g", 0.1848, 0.8152, 0]], "relaxed_in": "r²SCAN", "starting_structure": "a calculated one from the Open Quantum Materials Database"}, "ground_state": {"method": "r²SCAN", "program": "our DFT code", "energy_above_hull_meV_per_atom": 33, "magnetic_order": "none"}, "notes_on_the_results": {"notes": ["VASP then ran HSE06 on four of the defect's structures and on the perfect cell, with the atoms held. Those are the states that were stable in r²SCAN or might become so, and the hybrid hasn't tested any other charge. The valence-band top is the perfect cell's highest level, moved by r²SCAN's step from its k-point to the true top, and the gap of 5.2 eV is HSE06's by our DFT code.", "As the Fermi level rises through the gap, the defect's charge seems to go from +2 to −2, then −3. (+2/−2) isn't settled: at a charge of +1, a further electron may well be held like the one before it, but this method can't show by how much. The charge of +2 may not be stable at all, since the state at a charge of −1 may lie lower. The charge of −2 may not be stable at all, since the state at a charge of +1 may lie lower. (−2/−3) lies 3.08 eV above the valence-band top and 2.12 eV below the conduction-band bottom.", "Counting from the valence-band top, the study from r²SCAN's energies, in the same gap, has (+2/−2) unsettled at 1.29 eV; (−2/−3) at 3.48 eV. That study's energy at a charge of −2 isn't plain r²SCAN's, whose self-interaction tends to spread a carrier. The trapped hole's energy is taken from its orbital, as calculated in the same structure without that carrier. Not all of that study's levels are settled.", "At a charge of −3, its 4 nearest N (at first 1.86 to 1.91 Å away) move about 0.25 Å outwards. At a charge of −2, with one unpaired electron and 73% of the atoms' spin on one N, its 4 nearest N (at first 1.86 to 1.91 Å away) move about 0.25 Å outwards. At a charge of +2, with one unpaired electron and 65% of the atoms' spin on one N, one N atom nearby moves 2.3 Å, into the empty site, and then has 3 N at 1.44 Å.", "With self-interaction taken out, the study in r²SCAN traps a hole 3.48 eV from the valence-band top, at a charge of −2. Methods can differ by half an eV or more on such a carrier, even on one structure.", "At a charge of −1 at least one starting structure didn't settle, or rearranged the whole cell, and is left out. At a charge of −1 or above, the vacancy's holes can bond the anions around it in many ways. So further starting structures brought those anions together, or moved one towards the empty site. The most promising new structures, if any, were also relaxed in r²SCAN, and count where it finds them clearly lower. A still lower one isn't ruled out.", "These further numbers aren't settled. By HSE06's own states, at +2, −2 and −3, (+2/−2) lies 1.44 eV above the valence-band top.", "At a charge of +2 it has in effect become N on Al's site beside a vacancy of N. No barrier to that change was calculated, so a plain vacancy may persist, with other levels. Only the nearest neighbours are listed, so longer bonds may be left out.", "The study in r²SCAN has these doubts, which the hybrid hasn't tested. With the Fermi level at the valence-band top, N on Al's site and a distant vacancy of N together cost 1.2 eV less, so there this vacancy may turn into such a pair.", "HSE06 often makes so wide a gap too narrow, by a few tenths of an eV or, in the widest, by over 2 eV, so levels may lie further from one edge or both than is given, and one just inside the true gap may be missed.", "The remaining notes are on the crystal's structure and ground state.", "The crystal lies 33 meV per atom above another structure of this formula, a measured one (COD 9008860) in space group P6_3mc."]}, "run_times": {"this_property": ["Our DFT code, r²SCAN single point (8 atoms, 90 k-points): 4 s on 4 vCPUs (AMD EPYC).", "Our DFT code, HSE06 single point with band energies (8 atoms, 54 k-points, bands at 1 k-point): 7 s on 16 vCPUs (AMD EPYC).", "Our DFT code, r²SCAN single point with band energies (8 atoms, 250 k-points, bands at 4 k-points): 5 s on 4 vCPUs (AMD EPYC).", "Our DFT code, r²SCAN DFPT Γ-point phonons, permittivity and Born charges with their ground state (8 atoms, 90 k-points, further k-points of its own for the field's response): 16 s on 4 vCPUs (AMD EPYC).", "pydefect, finite-size charge corrections, 53 runs: 1 to 3 s each on 4 vCPUs, summing to 1.9 min.", "Its runs, timed or not, include those on the perfect crystal, and the semilocal search for the defect's structures."]}}